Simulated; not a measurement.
{"molecule": "GaBr3(CO)", "what": "The cross section and rate for the ionisation of tribromo(carbonyl)gallium by electrons, with its polarisability, in the gas", "formula": "CBr3GaO", "ligands": {"CO": "carbonyl"}, "about": "Each species is calculated as one molecule in vacuum, in its lowest form found. Molecules are chosen to fill series, and some have never been made.", "series": ["The ions of MBr3(CO), in the gas", "The ions of Ga(CO)X3, in the gas", "The ions of GaBr3L (L neutral), in the gas"], "method": {"structure": "The lowest form found of the neutral, a singlet, from starts that the learned potential OrbMol-v2 proposed. It was relaxed in ωB97X-D3(BJ), in PySCF.", "cross_section": "The binary-encounter-Bethe (BEB) model of Kim and Rudd (Phys. Rev. A 50, 3954), a formula with no fitted constant, on the binding and kinetic energies of Hartree–Fock orbitals from PySCF 2.15.1. Those are in def2-TZVP. The level with the largest share (94%) of the orbital that ωB97X-D3(BJ)'s ion lacks is moved to ωB97M-V's vertical ionisation energy, as is any that lies above that, and the others keep Hartree–Fock's energies, which are often too deep. The rates depend strongly on those levels, so they're rougher than the peak. It's the total over all the ions that a collision gives, but leaves out excitation followed by autoionisation. Orbitals of like energies are listed together. Atoms beyond Ne have that basis uncontracted, and SBKJC core potentials, after Huo and Kim (Chem. Phys. Lett. 319, 576). Ionisation from those cores is left out.", "on_G₀W₀'s_levels": "The same sum, on ωB97X-D3(BJ)'s orbitals in that basis, with their binding energies from PySCF's G₀W₀ (density-fitted, by analytic continuation), and with no level moved. Each estimates a band of the photoelectron spectrum, without spin–orbit coupling, though beyond about 20 eV a real band often breaks up into satellites. Levels that DFT puts deeper than 40 eV only keep DFT's energies, and are marked so. A level's make-up is Löwdin's, in the free atoms' orbitals.", "dipole_and_polarisability": "ωB97M-V without its VV10 term, in PySCF, with all electrons in x2c-TZVPPall and diffuse functions. The polarisability is the electronic part alone, from the dipole in small static fields."}, "checks_against_measurements": ["On 13 measured peak cross sections of main-group molecules (etchants, CO2 and halides of Si, Ga, Ge and Sn), BEB on Hartree–Fock's levels is off by a mean of 1.54 Å² (20.6%), and it misses the limits that were set beforehand (20% in values, 50% in their differences, and 85% of those with the right sign). Its mean signed error is -9.8%, and its largest is 3.71 Å². Its differences between related molecules are 38% off, and 10 of the 11 that are clearly not zero have the right sign. On those 13, BEB on G₀W₀'s levels is off by 22.7%, and misses the limits too. On 7 more (alcohols, oxides of nitrogen and C2H2), which are too few to judge, the two are off by 12.5% and 20.6%, or 16.1% and 19.5% with a rough value for SiMe4.", "The rates, and the cross sections away from the peak, aren't checked.", "On 240 measured photoelectron bands up to 20 eV, of 50 small closed-shell molecules with no metal (matched in order), G₀W₀ is off by a mean of 0.24 eV (1.6%) and at most 1.0 eV, which passes the limit of 3% that was set beforehand. On 58 measured first bands of closed shells, many with heavy atoms, G₀W₀ is off by a mean of 0.15 eV (1.3%) and at most 0.5 eV, which passes the limit of 3% that was set beforehand. Radicals' aren't checked.", "On 16 measured polarisabilities (of hydrides, halides, three metallocenes and OsO4), ωB97M-V is off by a mean of 0.31 Å³ (3.6%), which passes the limit of 6% that was set beforehand, as do its trends. It had no case like this one, so this counts as unchecked."], "vertical_ionisation_energy_eV": {"ωB97M-V": 10.62, "PBE0-D3(BJ)": 10.11, "r²SCAN-D4": 9.87, "B2GP-PLYP-D3(BJ)": 10.6, "CCSD(T)": 10.61}, "Hartree–Fock_orbitals_[binding_eV,kinetic_eV,electrons]": [[11.3, 18.8, 2, "moved to the ionisation energy"], [11.7, 20.3, 8], [12.0, 20.0, 2], [13.3, 19.5, 4], [15.4, 25.4, 2], [19.1, 37.2, 2], [19.2, 54.3, 4], [23.6, 71.8, 2], [27.9, 20.5, 4], [28.5, 16.9, 2], [34.4, 348.3, 10], [43.3, 79.1, 2], [125.5, 166.7, 6], [181.4, 88.5, 2], [311.2, 436.2, 2], [564.2, 794.4, 2]], "BEB_cross_section_Å²": {"12 eV": 0.36, "15 eV": 2.8, "20 eV": 6.71, "30 eV": 11.7, "50 eV": 15.6, "70 eV": 16.2, "100 eV": 15.6, "200 eV": 12.2, "500 eV": 7.2, "1000 eV": 4.42}, "its_peak": {"eV": 69, "Å²": 16.2}, "BEB_rate_coefficient_for_Maxwellian_electrons_m³_per_s": {"kT = 2 eV": {"value": 3.7e-16, "with_the_methods'_highest_and_lowest_ionisation_energies": [3.7e-16, 4.4e-16]}, "kT = 3 eV": {"value": 3.4e-15, "with_the_methods'_highest_and_lowest_ionisation_energies": [3.4e-15, 3.8e-15]}, "kT = 5 eV": {"value": 2.3e-14, "with_the_methods'_highest_and_lowest_ionisation_energies": [2.3e-14, 2.5e-14]}, "kT = 10 eV": {"value": 1.2e-13, "with_the_methods'_highest_and_lowest_ionisation_energies": [1.2e-13, 1.2e-13]}}, "on_G₀W₀'s_levels": {"G₀W₀_levels_[binding_eV,kinetic_eV,electrons,make-up]": [[10.7, 19.0, 2, "100% Br 4p"], [11.0, 21.5, 8, "99% Br 4p"], [11.3, 21.5, 2, "86% Br 4p"], [12.5, 20.3, 4, "81% Br 4p"], [14.4, 30.6, 2, "46% Br 4p"], [17.3, 35.8, 2, "22% C 2p"], [18.4, 55.8, 4, "70% O 2p, 27% C 2p"], [21.2, 71.8, 2, "57% O 2p, 21% O 2s"], [23.9, 46.4, 4, "79% Br 4s"], [24.5, 39.3, 2, "77% Br 4s"], [27.8, 322.0, 6, "91% Ga 3d"], [27.8, 353.5, 4, "100% Ga 3d"], [37.6, 80.4, 2, "57% O 2s"], [107.2, 165.6, 6, "100% Ga 3p", "DFT's"], [158.0, 87.9, 2, "99% Ga 3s", "DFT's"], [284.7, 435.3, 2, "99% C 1s", "DFT's"], [527.6, 793.7, 2, "100% O 1s", "DFT's"]], "BEB_cross_section_Å²": {"12 eV": 0.795, "15 eV": 3.64, "20 eV": 7.88, "30 eV": 13.3, "50 eV": 17.3, "70 eV": 17.8, "100 eV": 17.0, "200 eV": 13.3, "500 eV": 7.91, "1000 eV": 4.86}, "its_peak": {"eV": 68, "Å²": 17.8}, "BEB_rate_coefficient_for_Maxwellian_electrons_m³_per_s": {"kT = 2 eV": 5.1e-16, "kT = 3 eV": 4.3e-15, "kT = 5 eV": 2.8e-14, "kT = 10 eV": 1.4e-13}, "agreement": "Its first level, at 10.66 eV, is within 1% of ωB97M-V's vertical ionisation energy without its spin–orbit shift. Its peak is 10% above that on Hartree–Fock's levels, and its rate at kT = 3 eV is 28% above theirs."}, "in_ωB97M-V": {"dipole_moment_D": 2.55, "mean_polarisability_Å³": 15.8}, "atoms_in_ωB97X-D3(BJ)_Å": "Ga 0.000 0.000 0.000; Br 0.037 -2.261 0.221; Br -0.450 0.890 -2.041; Br 1.123 1.264 1.518; C -2.133 0.316 0.914; O -3.150 0.463 1.356", "run_times": ["ωB97X-D3(BJ) relaxations of a neutral species, with its vibrations, and its single points in four functionals and with spin–orbit coupling, and its ions at that structure, its Hartree–Fock orbitals and its dipole in small fields, in PySCF (6 atoms): 1,355 s on 8 vCPUs (AMD EPYC).", "ωB97X-D3(BJ) single points of a neutral and its cation, with the neutral's Hartree–Fock orbitals and G0W0 levels, in PySCF (6 atoms): 310 s on 4 vCPUs (AMD EPYC)."]}